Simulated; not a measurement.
{"property": "hyperfine couplings of a paramagnetic defect, as ESR and ENDOR would see them", "host": "cubic BN", "formula": "BN", "defect": "Be on a site of B next to an interstitial H", "symbol": "Be_B–H_i", "charge": -1, "spin_S": "1/2", "method": "Every coupling is calculated by DFT, and not measured, in the plane-wave PAW program VASP 6.6.1 (a patched build), with the tensors as in Szász, Hornos, Marsman and Gali (Phys. Rev. B 88, 075202). Each is under its method's name: the screened hybrid HSE06; DD-PBE0, an unscreened hybrid with a share of 1/ε∞ = 0.224 of exact exchange (with ε∞ from r²SCAN in our DFT code); the meta-GGA r²SCAN; or the GGA PBEsol. With less exact exchange a trapped carrier tends to spread further. The cell has 216 sites, on r²SCAN's lattice from our DFT code, with the Γ point alone, a cutoff of 400 eV and the PAW files B, Be_sv, H and N. The starting structure and the spin came from an earlier search over sites, shapes and spins, in r²SCAN and HSE06 in our DFT code. HSE06 relaxed it at that spin, aiming at forces under 0.05 eV/Å. Each method was then made self-consistent at that one structure and spin, from HSE06's orbitals. The contact term includes VASP's perturbative term for the core's polarisation at B and N, which VASP finds with a GGA's potential in every method. The calculation is scalar-relativistic, with no spin–orbit coupling, and so has no g shift and no orbital term. It has no vibrations either. Nuclear spins, moments and abundances are from EasySpin's table, after Stone (IAEA INDC(NDS)-0658 and 0650).", "lab_check": "For nuclei other than transition-metal guests' own, the method passed its check against 73 measured couplings of 45 centres: HSE06's median error in a coupling's size was 7%, with 65 within 30%. DD-PBE0's was 7%, r²SCAN's 10% and PBEsol's 19%. HSE06's median error in 16 measured quadrupole couplings' sizes was 8%, and 58 of 71 centres had the point group of their source's model. Signs weren't checked, and many of the measured values were read from abstracts or from others' tables. Another 8 measured centres have no finished calculation.", "known_error": "In tests in HSE06 on a few centres, the largest coupling of the atom with the most spin changed by up to 7% in a cell twice as large (5 centres, in SiC, AlN, Si₃N₄ and HfO₂), by up to 3% with a higher cutoff and finer grids (9 centres), and by under 1% when relaxed further (10). In the first two of those tests, weaker couplings changed by up to 11% and 6%. All of those were at the Γ point. For five more centres in smaller cells of InGaZnO₄, In₂O₃ and ZnO, three of them at a mean-value point, the higher cutoff and finer grids changed none by over 4%. In narrower gaps the spin reaches further, and the errors are larger: for Se⁺ in Si, in PBEsol, 512 sites on a mesh changed the nearest Si's coupling by about 20%, and a weaker one by over a factor of two. Each PAW file was tested on a few small radicals or free ions, against all-electron X2C in PySCF in the same functional, with the coupling's operator by our own code. Each isotope below has VASP's error in a for the worst test with s-like spin, and for the worst with pure p or d spin, whose a comes from polarisation alone, where there was such a test. Those errors are percentages of the all-electron HSE06 value, and a positive one lies on the side away from zero. With p or d spin, much of r²SCAN's and PBEsol's difference from HSE06 in a is this error in the core's treatment, so b and the atoms' spins compare the functionals more fairly. The field gradients weren't tested in that way. Quadrupole couplings of B, Zn, Ga, Ge and In may be somewhat off. Searching 61 defects again, with three times the random moves, found a lower state at 7 of their 183 stable charges (4%).", "definitions": "Couplings are for H = S·A·I, with the state's whole spin S, and include the sign of the isotope's magnetic moment. The isotropic part a is the contact term. The axial part b is half of the dipolar principal value of largest size, so an axial tensor has a + 2b along its axis and a − b across it. At g = 2, 28.0 MHz splits a line by 1 mT. Vzz is the electric field gradient's principal value of largest size, and η is |Vxx − Vyy|/|Vzz|. In the methods other than HSE06, b and Vzz are from the principal values whose axes lie nearest to HSE06's. An atom's spin is the net spin, in electrons, of all the space that is nearer to it than to any other atom, so a vacancy's is shared among its neighbours. The parts by angular momentum are those within its PAW sphere, which misses much of a diffuse orbital and can take in some of a neighbour's. Places are in Å from the defect's middle. They and the axes are in the Cartesian frame of the primitive cell below. A small v is a vacancy.", "notes": ["In the search this charge was never the lowest, at any Fermi level in the gap, so it would be seen only out of equilibrium, as after light or irradiation.", "The quadrupole coupling of Be may be somewhat too large, through its PAW file.", "In r²SCAN the a of Be is a little rough. "], "structure_in_HSE06": {"in_words": "One Be lies on a 4-fold site of B, with 1 H at 1.49 Å and 4 N at 1.64 to 1.68 Å. One H lies between the sites, with 1 Be at 1.49 Å, 3 B at 1.62 Å and 6 N at 1.84 to 1.89 Å. Those two atoms are 1.49 Å apart.", "atoms_as_element_x_y_z_spin": ["Be 0.43 -0.43 -0.43 0.01", "H -0.43 0.43 0.43 0.48", "B 0.44 1.39 1.39 0.00", "B -1.39 -0.44 1.39 0.00", "B -1.39 1.39 -0.44 0.00", "N 1.38 -1.38 -1.38 0.01", "N -0.54 -1.40 0.54 0.06", "N -0.54 0.54 -1.40 0.06", "N 1.40 0.54 0.54 0.06", "N -0.49 0.49 2.32 0.04", "N -0.49 2.32 0.49 0.04", "N -2.32 0.49 0.49 0.04"]}, "spin_on_all_atoms_by_element": {"HSE06": {"B": 0.14, "Be": 0.01, "H": 0.48, "N": 0.38}, "DD-PBE0": {"B": 0.14, "Be": 0.01, "H": 0.47, "N": 0.38}, "r²SCAN": {"B": 0.14, "Be": 0.01, "H": 0.47, "N": 0.39}, "PBEsol": {"B": 0.2, "Be": 0.01, "H": 0.41, "N": 0.38}}, "isotopes": {"¹H": {"I": "1/2", "γ/2π_MHz/T": 42.577, "natural_abundance_percent": 99.9885, "tests_on_radicals": {"with s-like spin": {"all_electron_a_in_HSE06_MHz": 1440, "VASP's_error_percent": {"HSE06": 0, "r²SCAN": 1, "PBEsol": 0}}}}, "⁹Be": {"I": "3/2", "γ/2π_MHz/T": -5.983, "Q_barn": 0.0529, "natural_abundance_percent": 100.0, "tests_on_radicals": {"with s-like spin": {"all_electron_a_in_HSE06_MHz": -180, "VASP's_error_percent": {"HSE06": 0, "r²SCAN": -8, "PBEsol": 1}}, "VASP's_error_in_b_in_HSE06_percent": -4}}, "¹⁴N": {"I": "1", "γ/2π_MHz/T": 3.078, "Q_barn": 0.02044, "natural_abundance_percent": 99.632, "tests_on_radicals": {"with s-like spin": {"all_electron_a_in_HSE06_MHz": 127, "VASP's_error_percent": {"HSE06": 2, "r²SCAN": 13, "PBEsol": 5}}, "with pure p spin": {"all_electron_a_in_HSE06_MHz": 26.2, "VASP's_error_percent": {"HSE06": 6, "r²SCAN": 67, "PBEsol": 22}}, "VASP's_error_in_b_in_HSE06_percent": 3}}, "¹¹B": {"I": "3/2", "γ/2π_MHz/T": 13.663, "Q_barn": 0.04059, "natural_abundance_percent": 80.1, "tests_on_radicals": {"with s-like spin": {"all_electron_a_in_HSE06_MHz": 375, "VASP's_error_percent": {"HSE06": 1, "r²SCAN": 2, "PBEsol": 4}}, "with pure p spin": {"all_electron_a_in_HSE06_MHz": -22.0, "VASP's_error_percent": {"HSE06": 99, "r²SCAN": -81, "PBEsol": 5}}, "VASP's_error_in_b_in_HSE06_percent": 2}}}, "about_the_shells": "No symmetry was imposed on the runs. The approximate point group has those of the crystal's operations that keep the nearby atoms within 0.07 Å (0.2 Å in a flexible network, if its bonds match), and the main spins and their couplings within 15%, in HSE06 or on a mesh if one was run. Spins and tensors are averaged over it, since the supercell and its k-point often have less symmetry than the defect. Where they split like nuclei by more than that, the group found is too low. A shell is the nuclei of one element that lie about as far from the defect's middle and whose principal values match within about 5% of the largest, by symmetry or by chance. Its values are their mean, and its place, neighbours and axis are those of one of them. Only the defect's own atoms, those with the most spin and the most strongly coupled are given, and none that lies nearly as close to the defect's image in the next cell. The values are for one frozen structure, whose spin can be gathered on fewer atoms than ESR finds. A real centre that hops or tunnels between like distortions shows their average, and one on another of the host's sites may differ.", "approximate_point_group": "C3v", "shells": [{"nucleus": "¹H", "count": 1, "role": "the defect's own and the one with the most spin in HSE06", "place_Å": "-0.43 0.43 0.43", "neighbours": "1 Be at 1.49 Å and 3 B at 1.62 Å", "spin_on_each_atom": {"HSE06": 0.478, "DD-PBE0": 0.474, "r²SCAN": 0.469, "PBEsol": 0.411}, "spin_in_its_sphere_in_HSE06": {"s": 0.319, "p": 0.003}, "isotropic_a_MHz": {"HSE06": 1280, "DD-PBE0": 1271, "r²SCAN": 1280, "PBEsol": 1074}, "axial_b_MHz": {"HSE06": 1.47, "DD-PBE0": 1.45, "r²SCAN": 1.37, "PBEsol": 1.06}, "principal_values_in_HSE06_MHz": [1283, 1278, 1278]}, {"nucleus": "⁹Be", "count": 1, "role": "the defect's own", "place_Å": "0.43 -0.43 -0.43", "from_the_nearest_atom_with_the_most_spin_Å": 1.49, "neighbours": "1 H at 1.49 Å and 4 N at 1.64 to 1.68 Å", "spin_on_each_atom": {"HSE06": 0.007, "DD-PBE0": 0.008, "r²SCAN": 0.006, "PBEsol": 0.011}, "spin_in_its_sphere_in_HSE06": {"s": -0.002, "p": -0.002}, "isotropic_a_MHz": {"HSE06": 2.54, "DD-PBE0": 2.38, "r²SCAN": 3.77, "PBEsol": 0.44}, "axial_b_MHz": {"HSE06": -1.47, "DD-PBE0": -1.45, "r²SCAN": -1.39, "PBEsol": -1.25}, "principal_values_in_HSE06_MHz": [4.01, 4.01, -0.4], "axis_of_b_in_HSE06": "0.58 -0.58 -0.58", "quadrupole_coupling_eQVzz/h_MHz": {"HSE06": -0.26, "DD-PBE0": -0.26, "r²SCAN": -0.26, "PBEsol": -0.28}}, {"nucleus": "¹⁴N", "count": 3, "place_Å": "1.40 0.54 0.54", "from_the_nearest_atom_with_the_most_spin_Å": 1.84, "neighbours": "3 B at 1.51 to 1.54 Å and 1 Be at 1.68 Å", "spin_on_each_atom": {"HSE06": 0.061, "DD-PBE0": 0.06, "r²SCAN": 0.062, "PBEsol": 0.057}, "spin_in_its_sphere_in_HSE06": {"s": 0.009, "p": 0.039}, "isotropic_a_MHz": {"HSE06": 27.5, "DD-PBE0": 27.3, "r²SCAN": 28.5, "PBEsol": 23.9}, "core's_part_of_a_in_HSE06_MHz": -2.65, "axial_b_MHz": {"HSE06": 3.41, "DD-PBE0": 3.41, "r²SCAN": 3.53, "PBEsol": 3.1}, "principal_values_in_HSE06_MHz": [34.3, 24.1, 24.0], "axis_of_b_in_HSE06": "0.98 0.14 0.14", "quadrupole_coupling_eQVzz/h_MHz": {"HSE06": -1.89, "DD-PBE0": -1.89, "r²SCAN": -1.92, "PBEsol": -1.72}, "η_in_HSE06": 0.15}, {"nucleus": "¹⁴N", "count": 3, "place_Å": "-0.49 0.49 2.32", "from_the_nearest_atom_with_the_most_spin_Å": 1.89, "neighbours": "4 B at 1.55 to 1.59 Å", "spin_on_each_atom": {"HSE06": 0.039, "DD-PBE0": 0.039, "r²SCAN": 0.039, "PBEsol": 0.037}, "spin_in_its_sphere_in_HSE06": {"s": 0.006, "p": 0.023}, "isotropic_a_MHz": {"HSE06": 19.8, "DD-PBE0": 19.7, "r²SCAN": 20.5, "PBEsol": 18.0}, "core's_part_of_a_in_HSE06_MHz": -1.54, "axial_b_MHz": {"HSE06": 2.23, "DD-PBE0": 2.22, "r²SCAN": 2.25, "PBEsol": 1.99}, "principal_values_in_HSE06_MHz": [24.2, 17.6, 17.5], "axis_of_b_in_HSE06": "-0.02 0.02 1.00", "quadrupole_coupling_eQVzz/h_MHz": {"HSE06": 0.11, "DD-PBE0": 0.11, "r²SCAN": 0.11, "PBEsol": 0.09}, "η_in_HSE06": 0.66}, {"nucleus": "¹⁴N", "count": 1, "place_Å": "1.38 -1.38 -1.38", "from_the_nearest_atom_with_the_most_spin_Å": 3.13, "neighbours": "3 B at 1.52 Å and 1 Be at 1.64 Å", "spin_on_each_atom": {"HSE06": 0.01, "DD-PBE0": 0.011, "r²SCAN": 0.01, "PBEsol": 0.012}, "spin_in_its_sphere_in_HSE06": {"s": 0.003, "p": 0.007}, "isotropic_a_MHz": {"HSE06": 8.66, "DD-PBE0": 8.74, "r²SCAN": 8.74, "PBEsol": 10.5}, "core's_part_of_a_in_HSE06_MHz": -0.34, "axial_b_MHz": {"HSE06": 0.62, "DD-PBE0": 0.62, "r²SCAN": 0.6, "PBEsol": 0.62}, "principal_values_in_HSE06_MHz": [9.89, 8.04, 8.04], "axis_of_b_in_HSE06": "0.58 -0.58 -0.58", "quadrupole_coupling_eQVzz/h_MHz": {"HSE06": -2.08, "DD-PBE0": -2.09, "r²SCAN": -2.12, "PBEsol": -1.93}, "η_in_HSE06": 0.0}, {"nucleus": "¹⁴N", "count": 3, "place_Å": "1.32 -1.32 2.30", "from_the_nearest_atom_with_the_most_spin_Å": 3.09, "neighbours": "4 B at 1.56 to 1.58 Å", "spin_on_each_atom": {"HSE06": 0.004, "DD-PBE0": 0.004, "r²SCAN": 0.004, "PBEsol": 0.005}, "spin_in_its_sphere_in_HSE06": {"s": 0.002, "p": 0.001}, "isotropic_a_MHz": {"HSE06": 7.99, "DD-PBE0": 8.12, "r²SCAN": 8.22, "PBEsol": 10.8}, "core's_part_of_a_in_HSE06_MHz": 0.12, "axial_b_MHz": {"HSE06": 0.21, "DD-PBE0": 0.21, "r²SCAN": 0.21, "PBEsol": 0.2}, "principal_values_in_HSE06_MHz": [8.4, 7.78, 7.78], "axis_of_b_in_HSE06": "0.53 -0.53 0.66", "quadrupole_coupling_eQVzz/h_MHz": {"HSE06": -0.06, "DD-PBE0": -0.06, "r²SCAN": -0.06, "PBEsol": -0.06}}, {"nucleus": "¹⁴N", "count": 3, "place_Å": "1.32 2.31 2.31", "from_the_nearest_atom_with_the_most_spin_Å": 3.19, "neighbours": "4 B at 1.55 to 1.57 Å", "spin_on_each_atom": {"HSE06": 0.008, "DD-PBE0": 0.008, "r²SCAN": 0.008, "PBEsol": 0.008}, "spin_in_its_sphere_in_HSE06": {"s": 0.002, "p": 0.005}, "isotropic_a_MHz": {"HSE06": 6.98, "DD-PBE0": 7.04, "r²SCAN": 7.23, "PBEsol": 8.61}, "core's_part_of_a_in_HSE06_MHz": -0.25, "axial_b_MHz": {"HSE06": 0.48, "DD-PBE0": 0.48, "r²SCAN": 0.47, "PBEsol": 0.41}, "principal_values_in_HSE06_MHz": [7.95, 6.51, 6.49], "axis_of_b_in_HSE06": "0.57 0.58 0.58", "quadrupole_coupling_eQVzz/h_MHz": {"HSE06": -0.29, "DD-PBE0": -0.29, "r²SCAN": -0.29, "PBEsol": -0.27}, "η_in_HSE06": 0.11}, {"nucleus": "¹¹B", "count": 3, "place_Å": "0.44 1.39 1.39", "from_the_nearest_atom_with_the_most_spin_Å": 1.62, "neighbours": "4 N at 1.54 to 1.59 Å and 1 H at 1.62 Å", "spin_on_each_atom": {"HSE06": 0.005, "DD-PBE0": 0.005, "r²SCAN": 0.003, "PBEsol": 0.009}, "spin_in_its_sphere_in_HSE06": {"p": -0.005}, "isotropic_a_MHz": {"HSE06": 1.01, "DD-PBE0": 1.3, "r²SCAN": -1.42, "PBEsol": 4.49}, "core's_part_of_a_in_HSE06_MHz": 1.24, "axial_b_MHz": {"HSE06": 2.52, "DD-PBE0": 2.52, "r²SCAN": 2.33, "PBEsol": 2.48}, "principal_values_in_HSE06_MHz": [6.05, -1.68, -1.34], "axis_of_b_in_HSE06": "0.54 0.59 0.59", "quadrupole_coupling_eQVzz/h_MHz": {"HSE06": -0.48, "DD-PBE0": -0.48, "r²SCAN": -0.48, "PBEsol": -0.43}, "η_in_HSE06": 0.36}], "agreement_between_methods": {"about": "Each is against HSE06. The overlap is 1 − Σ|s − s′|/Σ(|s| + |s′|) over all atoms, and is 1 where their spins are the same. The counts and the mean are over the shells above that have a principal value of 5 MHz or more in HSE06, and the mean is of the changes' sizes, in the principal value whose axis lies nearest to that of HSE06's largest. DD-PBE0 has nearly HSE06's share of exact exchange in this host, so their agreement is little test.", "DD-PBE0": {"overlap_of_the_atoms'_spins": 1.0, "shells_with_the_same_sign_of_a": "7 of 7", "same_strongest_shell": true, "mean_change_in_the_largest_principal_value_percent": 1}, "r²SCAN": {"overlap_of_the_atoms'_spins": 0.98, "shells_with_the_same_sign_of_a": "6 of 7", "same_strongest_shell": true, "mean_change_in_the_largest_principal_value_percent": 9}, "PBEsol": {"overlap_of_the_atoms'_spins": 0.91, "shells_with_the_same_sign_of_a": "7 of 7", "same_strongest_shell": true, "mean_change_in_the_largest_principal_value_percent": 24}}, "host_crystal": {"space_group": "F-43m", "primitive_cell_Å": ["1.8049 -1.8049 0.0000", "-1.8049 0.0000 -1.8049", "1.8049 1.8049 0.0000"], "supercell_matrix": [[-3, 0, 3], [-3, 0, -3], [-3, -6, -3]], "nearest_image_Å": 10.8}, "run_times": ["a rough start in PBEsol or PBEsol+U, an HSE06 relaxation, and the couplings in HSE06 and then in the three other methods, in VASP (217 atoms): 3,021 s on 16 vCPUs (Intel Xeon)."]}